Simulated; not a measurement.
{"formula": "Sr3(BO3)2", "space_group": "R-3c", "property": "band gap's change with temperature", "method": {"name": "the non-adiabatic theory of Allen, Heine and Cardona, with r²SCAN's electrons and harmonic phonons from displaced atoms in a supercell", "program": "VASP 6.6.1, with our DFT code for the Born charges, the electronic permittivity and the expansion's effect on the gap; UPET 0.3.1 for the learned potentials; phonopy 4.13.0 to test the phonons; and our own scripts for the force constants, the longest polar waves, Fröhlich's estimate and the expansion", "known_error": "In our tests on tetrahedral group IV, III–V and II–VI semiconductors, 12 slopes near 300 K were typically 12% off measurement, mostly too gentle, and 15 zero-point shifts 40% off (most against the values in Miglio et al., arXiv:2011.12765), mostly too large in size, but other crystals may err far more: in LiH the method missed nearly all of the gap's measured fall from 0 to 300 K."}, "notes": ["Each shift, and each change of the cell, is from the static crystal, whose atoms are at rest. A band edge's shift is positive upward in energy. The edges' wave vectors are the ground state's, and a real or warm crystal may order its valleys otherwise. Excitons, spin–orbit coupling and the phonons' anharmonicity are left out.", "The thermal expansion is by the quasi-harmonic approximation to first order, in the learned potential PET-OMAD, on a structure that the potential relaxed and DFT didn't. Its strains are put on the cell that is given, and DFT gives their effect on the gap.", "Such potentials' expansions are typically 10 to 20% off measurement, and sometimes far more, and they often err on which axis expands more.", "The phonons were calculated in one supercell, of 44 atoms and with one wave vector for its electrons, and interpolated to a mesh of 14×14×14, with a correction for longer polar waves.", "A broadening of the levels by 20 meV leaves the polar phonons' part of the slope unsure by about 20%, and usually too steep.", "Fröhlich's binding, αħω, is what the field of the polar phonons alone would give a carrier at its band edge, and is only for comparison. Its mass is the square of the mean of √m over directions and over the edge's bands, a polar phonon's energy from the edge.", "A band edge's k is in the reciprocal vectors of the cell that is given.", "The remaining notes are on the crystal's structure and ground state.", "The gap in r²SCAN is typically 20 to 30% too narrow, by our tests."], "caution": "Some of these results are doubtful; see the notes after them.", "values": {"slope_at_300_K_meV_per_K": null, "zero_point_shift_meV": null, "shift_at_300_K_meV": null, "change_from_0_to_300_K_meV": null, "band_gap_at_300_K_in_r²SCAN_eV": null, "by_vibrations_at_a_fixed_lattice": {"slope_at_300_K_meV_per_K": -1.16, "zero_point_shift_meV": -596, "shift_at_300_K_meV": -805}, "valence_edge_at_a_fixed_lattice": {"at": "a point near k = (0, 0, 0.75)", "slope_at_300_K_meV_per_K": 0.7, "zero_point_shift_meV": 376, "shift_at_300_K_meV": 503}, "conduction_edge_at_a_fixed_lattice": {"at": "Γ", "slope_at_300_K_meV_per_K": -0.47, "zero_point_shift_meV": -219, "shift_at_300_K_meV": -302}, "frohlich_coupling": {"hole": 7.2, "electron": 2.7}, "frohlich_binding_meV": {"hole": 354, "electron": 143}, "frohlich_mass_m_e": {"hole": 2.9, "electron": 0.48}, "mean_electronic_permittivity": 2.9, "mean_static_permittivity": 9.5, "mean_polar_phonon_meV": 52, "mean_phonon_meV": 55, "rms_displacement_along_one_axis_pm": {"B": {"0 K": 5.5, "300 K": 9.1}, "O": {"0 K": 6.1, "300 K": 10.6}, "Sr": {"0 K": 4.1, "300 K": 9.4}}}, "structure": {"cell": {"a": 9.055, "c": 12.534}, "sites": [["Sr", "18e", 0.3547, 0, 0.25], ["B", "12c", 0, 0, 0.1156], ["O", "36f", 0.01, 0.1581, 0.3857]], "relaxed_in": "r²SCAN", "starting_structure": "a measured one from the Crystallography Open Database"}, "ground_state": {"method": "r²SCAN", "program": "our DFT code", "energy_above_hull_meV_per_atom": 0, "band_gap_eV": 5.19, "magnetic_order": "none"}, "notes_on_the_results": {"notes": ["The expansion changes the volume by +0.87% at 0 K and +2.00% at 300 K, by which temperature it has changed a by +0.35% and c by +1.29%.", "That would move the gap by −53 meV at 0 K and −129 meV at 300 K, with a slope of −0.344 meV/K.", "A check by a second learned potential gave no usable result.", "With that expansion the gap's shifts at 0 and 300 K would be −649 and −934 meV, with a slope of −1.506 meV/K. Those totals are too unsure to be among the values, and the shifts at a fixed lattice aren't those of a real crystal.", "Halving that mesh moves the shifts at 0 and 300 K by 17 and 7 meV, and the slope by 0.06 meV/K.", "A hole couples so strongly that it may well trap itself, which this theory leaves out.", "In VASP's runs for the vibrations, the gap between the wave vectors of the ground state's edges is 5.19 eV before any shift."]}, "run_times": {"this_property": ["Our DFT code, r²SCAN single point, 5 runs (22 atoms): from 13 s (32 k-points) to 24 s (128 k-points) on 4 vCPUs (AMD EPYC), summing to 1.8 min.", "Our DFT code, r²SCAN DFPT permittivity and Born charges with their ground state (22 atoms, 32 k-points, further k-points of its own for the field's response): 10 s on 16 vCPUs (AMD EPYC).", "The learned potential PET-OMAD, relaxation, and quasi-harmonic phonons in supercells (22-atom unit cell): 3.6 min on 4 vCPUs (AMD EPYC).", "Our DFT code, r²SCAN single point with band energies, 4 runs (22 atoms, 32 k-points, bands at 25 k-points): 20 to 23 s each on 4 vCPUs (AMD EPYC), summing to 88 s.", "The learned potential PET-MAD, relaxation, and quasi-harmonic phonons in supercells (22-atom unit cell): 5.2 min on 4 vCPUs (AMD EPYC)."]}}